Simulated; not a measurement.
{"formula": "Tl2SrSnCl6", "space_group": "R3", "property": "orbital make-up of the electronic states", "method": {"name": "r²SCAN+rVV10, with Löwdin's projections of the states", "program": "our DFT code", "known_error": "In our tests on 61 crystals, our DFT code and VASP agreed within 0.05 eV on a centre and 1 point on a share nine times in ten, but another choice of orbitals often changes a share by 10 to 60% of itself, and typically moves a centre by 0.1 eV, or by 0.3 for an early metal's d and 0.7 for a metal's p."}, "notes": ["Our DFT code projects the states on free atoms' orbitals, made orthogonal by Löwdin's method, and our own script averages over energy, so counts and shares are approximate.", "A shell's centre is the mean energy of the middle 80% of its filled states, over all its element's atoms, and its marks are the means around their 10% and 90% points. Its count includes its share of the bonds, so a formally empty shell has one too.", "Energies are from the valence-band top, and states are counted down to −17 eV. A shell may have gaps between its marks, so its centre is a mean and needn't be a level. Weight in a distant band can pull a mark far out, and the centre too.", "The shares of the highest filled and the lowest empty state are means over any states that are degenerate with them. Those within 0.3 eV can differ, since a flatter band nearby can outweigh that state.", "The rest of the states lies in shells that aren't named, such as most elements' outer s, or in no orbital, as between the atoms. Most metals' empty p shells aren't projected on, so their neighbours' counts and shares take in part of that weight.", "The empty d shell of Sr is projected on for the shares, and not for the counts.", "The d shell of Sr is wide enough to take in part of the neighbours' states, so its weight in the filled states can be too high.", "These states are calculated without spin–orbit coupling, which would split Sn 5p and Tl 6p.", "The remaining notes are on the crystal's structure and ground state.", "Without spin–orbit coupling, the gap in r²SCAN+rVV10 of a halide of Tl or Pb is typically about 10% too narrow.", "With spin–orbit coupling a gap in r²SCAN+rVV10 is usually too narrow, so it needn't be nearer the real one than the gap without."], "caution": "The crystal's structure or ground state is in some doubt; see the notes after the results.", "structure": {"cell": {"a": 7.859, "c": 17.593}, "sites": [["Tl", "3a", 0, 0, 0], ["Tl", "3a", 0, 0, 0.5004], ["Sr", "3a", 0, 0, 0.2378], ["Sn", "3a", 0, 0, 0.7377], ["Cl", "9b", 0.0777, 0.3748, 0.7984], ["Cl", "9b", 0.0918, 0.7234, 0.307]], "relaxed_in": "r²SCAN+rVV10", "starting_structure": "a calculated one from the Alexandria database"}, "values": {"filled_shells": {"Tl 6s": {"electrons_per_atom": 2.0, "centre_eV": -3.47, "lower_mark_eV": -4.7, "upper_mark_eV": -0.9}, "Tl 6p": {"electrons_per_atom": 0.7, "centre_eV": null, "lower_mark_eV": null, "upper_mark_eV": -1.7}, "Sn 5s": {"electrons_per_atom": 1.9, "centre_eV": -4.27, "lower_mark_eV": -7.1, "upper_mark_eV": -0.1}, "Sn 5p": {"electrons_per_atom": 1.3, "centre_eV": null, "lower_mark_eV": null, "upper_mark_eV": -2.5}, "Cl 3p": {"electrons_per_atom": 5.6, "centre_eV": -2.28, "lower_mark_eV": -3.8, "upper_mark_eV": -1.2}}, "shares_within_0.3_eV_of_the_valence_band_top_percent": {"Cl 3p": 62, "Sn 5s": 30, "Sr 4d": 2, "Tl 6s": 2, "Sn 5p": 1, "Tl 6p": 1, "the rest": 2}, "shares_within_0.3_eV_of_the_conduction_band_bottom_percent": {"Sn 5p": 38, "Tl 6p": 36, "Cl 3p": 9, "Sr 4d": 3, "Sn 5s": 1, "Tl 6s": 1, "the rest": 11}, "shares_of_the_highest_filled_state_percent": {"Cl 3p": 63, "Sn 5s": 28, "Tl 6s": 4, "Sn 5p": 1, "Sr 4d": 1, "the rest": 2}, "shares_of_the_lowest_empty_state_percent": {"Sn 5p": 39, "Tl 6p": 37, "Cl 3p": 8, "Tl 6s": 2, "Sn 5s": 2, "the rest": 13}}, "ground_state": {"method": "r²SCAN+rVV10", "program": "our DFT code", "energy_above_hull_meV_per_atom": 69, "magnetic_order": "none"}, "notes_on_the_results": {"notes": ["Part of Tl 6p lies far down, among the s bands, which pull its lower mark down to −14.6 eV, and can pull its centre too, which comes out at −4.77 eV, so neither is given as a value.", "Part of Sn 5p lies far down, among the s bands, which pull its lower mark down to −14.5 eV, and can pull its centre too, which comes out at −4.93 eV, so neither is given as a value.", "The remaining notes are on the crystal's structure and ground state.", "The crystal's relaxation moved far from the starting structure."]}, "run_times": {"this_property": ["Our DFT code, r²SCAN+rVV10 single point with density of states, 2 runs (10 atoms, 4×4×4 k-mesh, 9×9×9 k-mesh for the density of states): 26 to 33 s each on 16 vCPUs (Intel Xeon).", "Of these, the runs added for the analysis of the shells (methods run: r²SCAN+rVV10) used 8.8 vCPU-minutes.", "Of these, the runs added for the analysis of the band edges (methods run: r²SCAN+rVV10) used 6.9 vCPU-minutes.", "A calculation may also rest on runs that weren't added for it."]}}